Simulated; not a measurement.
{"film": "amorphous InGaZnO₄ of low density (4.75 g/cm³)", "defect": "two H in an oxygen vacancy", "series": "Pairs of H in oxygen vacancies in amorphous InGaZnO₄ of low density (4.75 g/cm³), from site to site", "method": "Plane-wave PAW DFT in our DFT code, at the one k-point (¼, ¼, ¼) and at the film's own fixed lattice. r²SCAN found the structures, with the middle of a smooth cutoff at 330 eV in the searches and then at 540 eV. HSE06, DD-PBE0 and HISS are single points at those structures, at 510 eV. DD-PBE0 has 1/ε∞ = 0.337 of exact exchange, by the film's calculated ε∞, and HISS is a double range-separated hybrid. An even number of electrons was relaxed without spin, and then tested for a lower magnetic state in r²SCAN, but in the hybrids only at saddles with a narrow gap. \"HSE06, relaxed\" is no single point, but has each structure converged again in HSE06. At each charge DFT relaxed starting structures about the site, and for a full shell that stayed there a learned potential proposed more. The lowest form at the site was taken, which needn't be the lowest in the cell. Where hops were searched, it then settled, step by step, into any lower minimum that it reaches with its electrons kept, either over less than 0.2 eV or, if that minimum is no hop away, by a way no higher than its lowest hop. Values are for the settled form unless they say otherwise. At charge 0 only forms with both H on metals were searched, and others may lie lower. At +2, which was searched less widely, the pair is H₂, or one H on metal with a hydroxyl near it. A formation energy has the Fermi level at the conduction edge, counts O from ½O₂ and H from ½H₂ at rest, and has Kumagai and Oba's correction for a charge's images. A level (q/q′) is the Fermi level at which those charges tie. Levels are counted from the same method's conduction edge in the perfect cell, with its atoms at rest, so a negative one is in the gap and a positive one in the band. That edge is at Γ, from a 2×2×2 mesh. Electrons that spread over more than a quarter of the atoms are the band's, and give no value. Atoms' shares and charges, lengths and harmonic wavenumbers are r²SCAN's. A free energy adds the ideal gas and three modes for each atom that comes or goes, and no other change in the film's vibrations or edges. To see whether the glass itself had relaxed, each full shell's form was undone, with any missing O put back in the best of up to 25 holes. A form one hop away wasn't, and may include such a gain. It's the end of one of the lowest few hops, and others may end lower. In, Ga and Zn count as bonded to O within 2.65, 2.35 and 2.5 Å, and to H within 2.45, 2.2 and 2.25. A bond to O is broken or made if it passes that by 0.15 Å on both sides. Coordinates are in Å from the O, the vacant site, the H or the middle of two H.", "film's_making": "The film is modelled by 8 cubic, periodic and stoichiometric cells of 168 atoms, with no surface and no hydrogen of their own. A learned potential cooled each from a melt, at 10 K/ps from 1,900 to 700 K, in a swollen box that it then released, which left it less dense, with wider voids. r²SCAN relaxed the cells to zero pressure, though a cube keeps a shear stress of about 1 GPa, and aged them: it put a vacancy (neutral, and +2) or a proton at each O, or a hydride beside each metal atom, relaxed, undid that and relaxed again, and kept any form that was over 0.04 eV lower with no O–O or metal–metal bond. A wider search can still find lower ones. A sputtered or ALD film isn't made so, and its structure may differ.", "known_errors": "At 34 sites r²SCAN's search was repeated with twice the effort and another seed. Of their 60 forms, 49 kept their energy within 0.05 eV. Seven came out lower, by up to 0.4 eV (about 30% of r²SCAN's gap), and four higher, by up to 0.75. Forms in five compositions were relaxed again in cells eight times as large, in r²SCAN at the lower cutoff and with no new search. Some bare vacancies then gave their electrons to the band, and fell by 0.4 to 1.5 eV (30% of r²SCAN's gap or more), so the small cell can hold forms that a film wouldn't. They were all three neutral ones whose filled level lay within 0.3 eV of the conduction edge, three of 13 from there to 0.7, and seven of nine at +1 within 0.6, but none of 13 deeper forms. With electrons kept at the defect, 39 levels moved by 0.05 eV (root mean square; 4% of that gap), and 81 formation energies by 0.06, but 20 others, in which more than five atoms move over 0.5 Å, by 0.18 (15%). At the same structures, 16 r²SCAN levels differed in VASP by 0.04 eV, and 40 formation energies by 0.07 (root mean squares; 3 and 5% of the gap). From each method's conduction edge, 29 levels lay on average 0.57 eV higher in r²SCAN than in the RPA with G₀W₀'s edge, and 0.40 higher in HSE06 (19 and 14% of G₀W₀'s gap). DD-PBE0's and HISS's differed from the RPA's by 2 and 5% of it (root mean squares), though their gaps are 17% wider.", "lab_check": "We found no measured thermodynamic level or formation energy of this defect in an amorphous film, so those and their trends with composition are unchecked. HSE06's gap of amorphous InGaZnO₄ is 21% under measured ones, and DD-PBE0's and HISS's are 8 to 9% over.", "cell": {"atoms": "In24 Ga24 Zn24 O96", "side_Å": 13.92, "film's_density_g/cm³": 4.75}, "site": "cell 1, site 149 (In2Ga), an O that was chosen at random, apart from its cell's others", "that_O_in_the_perfect_film": {"its_metals_(and_how_many_O_each_has)": "Ga at 1.81 Å (4 O), In at 2.05 Å (4 O), In at 2.21 Å (6 O)", "Bader_charge_e": -1.3, "electron's_potential_energy_over_the_mean_at_O_eV": -0.13, "atoms_within_3.5_Å_xyz": "O 0.00 0.00 0.00; Ga 0.68 0.73 -1.51; In -0.25 -1.23 1.62; In -2.04 -0.12 -0.85; O -1.48 -2.32 0.34; O -0.88 1.52 -2.19; O -2.74 0.74 0.94; O 1.59 -0.32 -2.68; O -1.81 -1.54 -2.33; O 1.80 2.22 -1.76"}, "cell's_gap_eV": {"r²SCAN": 1.61, "HSE06": 2.76, "DD-PBE0": 4.31, "HISS": 3.64, "HSE06, relaxed": 2.82}, "calculated_static_permittivity_in_the_correction": 8.0, "charges": [{"charge": "+2", "starting_structures": "31, of which 3 went to another place or bonding", "hydrogen_is": "one H on metal and a hydroxyl", "hydrogen": [{"nearest_O_Å": 2.8, "its_metals": "Ga at 1.62 Å (3 O), In at 2.13 Å (4 O)", "other_H_Å": 3.356, "Bader_charge_e": -0.43}, {"nearest_O_Å": 0.974, "next_O_Å": 2.06, "between_those_O_Å": 2.85, "nearest_O's_metals": "Zn at 1.95 Å (3 O), In at 2.13 Å (4 O)", "other_H_Å": 3.356, "Bader_charge_e": 0.6}], "from_the_chosen_site_Å": 2.02, "film's_change": {"furthest_move": "O by 0.98 Å", "move_over_0.5_Å": "3 O", "bonds_broken": "1 In–O and 2 Zn–O", "bonds_made": "1 In–O and 1 Zn–O"}, "atoms_within_3.5_Å_xyz": "O 0.30 -1.09 0.56; H -0.71 0.70 -1.35; H 0.71 -0.70 1.35; In -1.68 -0.38 0.22; Zn 0.95 -2.93 0.50; Ga -0.56 1.26 -2.86; O -2.25 -1.19 2.02; O -2.55 -1.67 -1.19; O -0.47 0.74 3.22; O -3.28 0.98 -0.29", "H's_wavenumbers_cm⁻¹": [3580, 1653, 1006, 690, 645, 585], "formation_energy_eV": {"r²SCAN": 3.3, "HSE06": 3.53, "DD-PBE0": 4.91, "HISS": 4.54, "HSE06, relaxed": 3.59}, "of_which_the_images'_correction_in_r²SCAN_eV": 0.55, "to_add_for_a_free_energy_eV": {"for its O, against 0.2 bar of O₂": {"100 °C": -0.38}, "for its H, against 0.05 bar of H₂": {"100 °C": 0.73}, "note": "Those two gases can't be in equilibrium together. In H₂, water sets a far lower potential for O, which wasn't calculated."}}, {"charge": "+1", "starting_structures": "2, of which 1 trapped their charge elsewhere in the film and 1 gave electrons to the conduction band", "no_form": "r²SCAN found none here, and the hybrids weren't tried."}, {"charge": "0", "starting_structures": "38", "hydrogen_is": "two H on metals", "hydrogen": [{"nearest_O_Å": 3.177, "its_metals": "In at 1.70 Å (3 O)", "other_H_Å": 2.274, "Bader_charge_e": -0.3}, {"nearest_O_Å": 2.62, "its_metals": "Ga at 1.57 Å (3 O), In at 2.17 Å (4 O)", "other_H_Å": 2.274, "Bader_charge_e": -0.44}], "from_the_chosen_site_Å": 0.76, "film's_change": {"furthest_move": "O by 0.85 Å", "move_over_0.5_Å": "1 O", "bonds_broken": "1 In–O"}, "H's_wavenumbers_cm⁻¹": [1882, 1859, 800, 584, 504, 359], "formation_energy_eV": {"r²SCAN": 3.41, "HSE06": 3.37, "DD-PBE0": 3.43, "HISS": 3.62, "HSE06, relaxed": 3.35}, "a_lower_form_one_hop_away": {"hop": "from two H on metals to one H on metal and a hydroxyl", "barrier_in_r²SCAN_eV": 1.48, "formation_energy_eV": {"r²SCAN": 3.35, "HSE06": 3.2, "DD-PBE0": 3.31, "HISS": 3.57, "HSE06, relaxed": 3.2}}, "to_add_for_a_free_energy_eV": {"for its O, against 0.2 bar of O₂": {"100 °C": -0.38}, "for its H, against 0.05 bar of H₂": {"100 °C": 0.59, "250 °C": 0.82}, "note": "Those two gases can't be in equilibrium together. In H₂, water sets a far lower potential for O, which wasn't calculated."}}], "level_(+2/0)_from_the_conduction_edge_eV": {"r²SCAN": 0.05, "HSE06": -0.08, "DD-PBE0": -0.74, "HISS": -0.46, "HSE06, relaxed": -0.12}, "that_level_with_the_lower_forms_one_hop_away_eV": {"r²SCAN": 0.03, "HSE06": -0.17, "DD-PBE0": -0.8, "HISS": -0.49, "HSE06, relaxed": -0.2}, "stable_charge_at_the_conduction_edge,_before_any_hop": {"r²SCAN": "+2", "HSE06": "0", "DD-PBE0": "0", "HISS": "0", "HSE06, relaxed": "0"}, "those_methods_agree_on_it": false, "note_on_the_runs": "A run of rough relaxations has up to four, with the time of all and the steps of the longest.", "run_times": ["rough r²SCAN relaxations of a search, in our DFT code, 22 runs (168 to 169 atoms): 70 to 680 s each on 8 vCPUs (AMD EPYC, Intel Xeon).", "relaxations with a learned potential, and not DFT, 2 runs (169 atoms): 6 to 7 s each on one shared H100.", "r²SCAN relaxation and single point, in our DFT code, 2 runs (169 atoms): 245 to 398 s each on 8 vCPUs (AMD EPYC).", "single points in HSE06, DD-PBE0, HISS, with the search for lower states, in our DFT code, 3 runs (168 to 169 atoms): 44 to 55 s each on one H200.", "HSE06 relaxation and single point, in our DFT code, 3 runs (168 to 169 atoms): 23 to 31 s each on one H200.", "r²SCAN force constants by finite differences, in our DFT code, 3 runs (168 to 169 atoms): 292 to 644 s each on 8 vCPUs (AMD EPYC).", "the molecule O₂ in each method, in our DFT code (2 atoms): 75 s on one H200.", "the molecule H₂ in each method, in our DFT code (2 atoms): 55 s on one H200.", "rough r²SCAN relaxations of a search, in our DFT code (168 atoms): 8 s on one H200.", "r²SCAN relaxation and single point, in our DFT code (168 atoms): 14 s on one H200.", "single points in r²SCAN, HSE06, DD-PBE0, HISS, with the search for lower states, in our DFT code (168 atoms): 162 s on one H200.", "single points in HSE06, with the search for lower states, in our DFT code (168 atoms): 43 s on one H200."]}